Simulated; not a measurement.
{"material": "amorphous Ga₇₀Zn₃₀ oxide", "family": "amorphous oxide semiconductors", "design": {"base": "Ga", "second": "Zn", "second_percent": 30, "third": null, "third_percent": 0, "fourth": null, "fourth_percent": 0}, "nominal_atomic_percent": {"Ga": 29.79, "O": 57.45, "Zn": 12.77}, "method": "One cell of this glass, which learned potentials quenched from the melt and DFT then relaxed. One cell's values scatter about the glass's. Springs kept the hot anions from pairing. So fast a quench leaves more disorder than a real glass has, and the composition may really crystallise or unmix. VASP then calculated the cells in r²SCAN+rVV10 at one k-point, without spin. A cell counts as relaxed if no force is over 0.15 eV/Å. A learned potential proposes how the ions follow a strain or a field, and directions in which it slides are pinned. That can leave one cell's modulus a fifth too high. The moduli are Voigt's averages, an upper bound. Neighbours are counted within 1.32 times the cation's usual distance to its three nearest anions, and their means are over the cations. The mean bond length averages each kind of bond's median. The formation energy is from the elements' crystals and molecules, whose runs had their own cutoff and k-meshes, with no correction. The electrons' responses are plain r²SCAN's. The spectrum is of independent electrons on a finer mesh, with the empty bands raised by HSE06's shift. Tauc's line is fitted where α is 30,000 to 200,000 per cm, and no gap is given where it ends well below the cells' lowest transitions. The index is at 633 nm, from ε∞ in a finite field, with that spectrum's dispersion.", "check_against_measurements": {"summary": "Against measurements on dense films and bulk glasses of oxides and oxynitrides, this method's mean error, and its root-mean-square error in a change, were: density 1% low and 5% (45 cases); Young's modulus 18% low and 21% (29 cases); index 1% high and 3% (34 cases); dielectric constant κ 3% low and 37% (76 cases); Tauc gap 13% low and 23% (31 cases, and 1 with no value). Over amorphous materials of all sorts, they were 1% high and 2% for 50 bond lengths, and 1% high and 13% for 53 coordination numbers. No formation energy or thermal conductivity was compared.", "properties": {"density": {"bar": "met", "least_change_taken_as_resolved": "12%"}, "Young's modulus": {"bar": "missed, with an error in a change of 21% (23% among films), against a bar of 11% and 64% for predicting no change", "least_change_taken_as_resolved": "26%"}, "refractive index": {"bar": "missed, with an error in a change of 4.1% among films, against a bar of 3.5% and 19% for predicting no change", "least_change_taken_as_resolved": "7%"}, "dielectric constant κ": {"bar": "missed, with an error in a change of 37% (45% among films), against a bar of 15% and 90% for predicting no change", "least_change_taken_as_resolved": "57%"}, "mean bond length": {"bar": "missed, with an error in a change of 2.7% among films, against a bar of 2% and 22% for predicting no change", "least_change_taken_as_resolved": "4%"}, "mean coordination number": {"bar": "missed, with an error in a change of 13% (15% among films), against a bar of 10% and 69% for predicting no change", "least_change_taken_as_resolved": "17%"}}}, "atoms_in_the_cell": {"Ga": 30, "O": 58, "Zn": 13}, "density_g_per_cm3": 5.619, "youngs_modulus_gpa": 118.648, "mean_coordination": 4.744, "mean_bond_length_angstrom": 1.948, "formation_energy_ev_per_atom": -1.911, "bulk_modulus_gpa": 100.646, "shear_modulus_gpa": 45.51, "failures": [], "structure_from_the_learned_potential": {"cubic_cell_side_angstrom": 10.515, "positions_angstrom": {"Ga": [[9.823, 2.622, 6.309], [2.199, 6.251, 2.912], [4.441, 5.341, 7.141], [10.439, 6.419, 0.75], [4.111, 4.733, 4.059], [8.214, 0.733, 8.147], [3.227, 3.133, 9.027], [3.348, 9.527, 4.859], [7.139, 4.243, 3.621], [7.284, 7.147, 1.321], [5.603, 7.265, 4.294], [1.998, 0.392, 2.561], [5.704, 2.571, 6.01], [5.351, 4.756, 0.764], [5.28, 9.594, 2.58], [8.373, 4.347, 0.988], [9.453, 9.423, 2.616], [7.958, 1.409, 3.486], [0.876, 7.538, 5.558], [9.808, 6.092, 8.183], [9.422, 6.067, 3.368], [5.298, 0.624, 8.402], [3.762, 0.564, 0.454], [1.626, 4.642, 6.687], [8.993, 8.719, 9.795], [7.272, 3.812, 8.519], [1.674, 8.873, 10.187], [2.658, 2.261, 5.522], [0.223, 3.659, 9.408], [8.285, 9.088, 5.556]], "O": [[9.38, 7.854, 8.227], [9.05, 7.653, 2.454], [1.695, 9.685, 8.475], [3.903, 6.595, 3.559], [8.713, 4.97, 4.667], [6.261, 0.685, 2.689], [10.143, 8.893, 5.75], [2.464, 4.402, 3.062], [1.744, 6.589, 1.204], [5.663, 3.882, 7.407], [5.63, 6.547, 0.47], [1.59, 2.518, 9.788], [3.235, 5.082, 5.769], [8.085, 2.98, 2.372], [3.019, 7.711, 9.641], [6.833, 0.987, 9.366], [9.313, 3.11, 10.358], [4.886, 9.361, 8.444], [8.768, 0.315, 1.608], [10.16, 4.885, 2.085], [0.705, 6.655, 3.976], [5.059, 8.917, 5.113], [8.416, 10.13, 4.071], [3.471, 9.613, 3.024], [4.247, 2.853, 4.749], [5.898, 5.4, 4.824], [2.916, 4.839, 8.261], [0.626, 6.228, 6.821], [8.169, 2.473, 7.442], [2.422, 8.415, 5.979], [3.643, 4.204, 0.15], [8.675, 6.137, 0.17], [0.479, 5.51, 9.596], [5.205, 1.001, 6.657], [3.509, 1.609, 1.962], [6.279, 8.077, 2.754], [0.081, 3.815, 7.58], [6.881, 2.637, 4.623], [10.505, 0.949, 6.867], [4.159, 1.587, 9.52], [7.538, 5.545, 2.338], [0.019, 8.3, 0.25], [7.242, 7.585, 5.51], [5.322, 4.062, 2.535], [6.781, 3.985, 10.309], [0.932, 2.042, 2.174], [2.718, 2.32, 7.346], [2.3, 0.626, 4.782], [7.431, 8.675, 0.176], [2.104, 10.322, 0.694], [4.925, 6.997, 7.536], [1.121, 3.349, 5.326], [0.604, 9.866, 3.225], [9.574, 2.011, 4.523], [9.478, 10.432, 9.195], [7.581, 9.898, 7.029], [8.176, 5.276, 7.808], [5.07, 9.82, 0.695]], "Zn": [[0.185, 0.299, 4.928], [5.944, 8.628, 6.91], [0.273, 3.405, 3.476], [5.073, 2.161, 2.99], [3.266, 8.332, 7.76], [5.049, 8.102, 9.995], [7.591, 5.778, 6.06], [7.051, 0.117, 0.594], [9.886, 1.745, 1.084], [1.47, 1.085, 8.228], [2.608, 5.875, 10.036], [2.453, 3.231, 1.506], [10.459, 9.461, 7.632]]}}, "structure_relaxed_by_dft": {"cubic_cell_side_angstrom": 10.457, "positions_angstrom": {"Ga": [[9.702, 2.713, 6.172], [2.177, 6.216, 2.908], [4.393, 5.297, 7.077], [10.33, 6.464, 0.84], [4.065, 4.685, 4.028], [8.334, 0.827, 8.044], [3.208, 3.12, 8.958], [3.376, 9.522, 4.876], [7.072, 4.171, 3.627], [7.265, 7.085, 1.313], [5.593, 7.208, 4.291], [1.99, 0.379, 2.544], [5.708, 2.513, 6.003], [5.296, 4.715, 0.774], [5.271, 9.51, 2.532], [8.355, 4.254, 0.994], [9.441, 9.336, 2.568], [7.986, 1.354, 3.334], [0.887, 7.505, 5.524], [9.685, 6.156, 8.231], [9.34, 5.937, 3.403], [5.336, 0.614, 8.346], [3.756, 0.588, 0.444], [1.549, 4.662, 6.649], [8.954, 8.842, 9.798], [7.207, 3.789, 8.508], [1.694, 8.815, 10.138], [2.617, 2.279, 5.505], [0.196, 3.71, 9.352], [8.245, 9.052, 5.527]], "O": [[9.286, 7.94, 8.234], [9.119, 7.535, 2.39], [1.694, 9.653, 8.42], [3.899, 6.554, 3.53], [8.685, 4.803, 4.738], [6.261, 0.664, 2.559], [10.113, 8.875, 5.706], [2.426, 4.358, 3.016], [1.721, 6.633, 1.217], [5.573, 3.822, 7.41], [5.607, 6.504, 0.486], [1.547, 2.529, 9.757], [3.159, 5.072, 5.715], [7.971, 2.985, 2.355], [3.02, 7.658, 9.574], [6.889, 1.015, 9.272], [9.23, 3.045, 10.231], [4.906, 9.297, 8.411], [8.782, 0.355, 1.621], [10.108, 4.815, 2.061], [0.681, 6.539, 4.0], [5.079, 8.865, 5.117], [8.35, 10.012, 3.997], [3.478, 9.579, 3.033], [4.215, 2.84, 4.746], [5.859, 5.336, 4.857], [2.851, 4.832, 8.202], [0.566, 6.265, 6.847], [8.027, 2.54, 7.283], [2.442, 8.36, 5.95], [3.596, 4.191, 0.144], [8.598, 6.068, 0.167], [0.461, 5.547, 9.587], [5.097, 0.949, 6.595], [3.511, 1.615, 1.97], [6.287, 8.011, 2.751], [0.033, 3.819, 7.525], [6.809, 2.517, 4.553], [10.24, 0.981, 6.909], [4.187, 1.606, 9.457], [7.544, 5.539, 2.429], [0.014, 8.33, 0.28], [7.258, 7.51, 5.486], [5.284, 4.048, 2.546], [6.718, 3.929, 10.294], [0.896, 1.955, 2.057], [2.625, 2.3, 7.325], [2.244, 0.625, 4.798], [7.401, 8.679, 0.232], [2.079, 10.302, 0.663], [4.934, 6.935, 7.489], [1.055, 3.347, 5.271], [0.644, 9.736, 3.216], [9.536, 1.943, 4.43], [9.53, 0.13, 9.335], [7.603, 9.884, 7.024], [8.075, 5.31, 7.848], [5.018, 9.741, 0.663]], "Zn": [[0.17, 0.293, 4.891], [5.974, 8.553, 6.908], [0.269, 3.308, 3.356], [5.082, 2.124, 3.011], [3.298, 8.271, 7.706], [5.037, 8.047, 9.951], [7.531, 5.696, 6.068], [7.007, 0.212, 0.603], [10.049, 1.427, 0.623], [1.363, 1.104, 8.208], [2.557, 5.843, 9.996], [2.402, 3.187, 1.463], [0.002, 9.377, 7.569]]}}, "run_times": ["melt and quench on the learned potential PET-MAD-S 1.6 (with VASP's single points, to correct its pressure), 6 runs (99 to 101 atoms): 2,781 to 3,952 s each on 16 vCPUs (AMD EPYC).", "r²SCAN+rVV10 relaxation in VASP, 6 runs (99 to 101 atoms): 659 to 3,993 s each on 16 vCPUs (AMD EPYC).", "r²SCAN response to a field in VASP, 4 runs (101 atoms): 1,549 to 3,115 s each on 16 vCPUs (AMD EPYC, Intel Xeon).", "r²SCAN+rVV10 force constants in VASP, 4 runs (101 atoms): 1,139 to 1,689 s each on 16 vCPUs (AMD EPYC).", "r²SCAN+rVV10 elastic constants in VASP, 6 runs (99 to 101 atoms): 1,439 to 3,404 s each on 16 vCPUs (AMD EPYC).", "HSE06 levels in VASP, 4 runs (101 atoms): 255 to 539 s each on 16 vCPUs (AMD EPYC, Intel Xeon).", "r²SCAN optical spectrum in VASP, 4 runs (101 atoms): 2,201 to 4,779 s each on 16 vCPUs (AMD EPYC)."]}